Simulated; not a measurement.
{"material": "GaAs/ZnSe on Ge(110)", "family": "junctions between semiconductors of different families", "design": {"substrate": "Ge", "face": "110", "first": "GaAs", "second": "ZnSe"}, "junction": "GaAs/ZnSe on Ge(110)", "substrate": "Ge", "face": "110", "method": "VASP. Each layer is strained to the substrate's lattice and relaxed in r²SCAN+rVV10. Its band edges are HSE06's, plus the shift that spin–orbit coupling gives the valence edge in r²SCAN. A superlattice of the two, relaxed in r²SCAN, lines them up. An alloy's conduction edge is the centre of its lowest unfolded valley.", "check_against_measurements": {"summary": "Against 14 measured junctions between families, the barrier for holes missed by 0.38 eV on average and by up to 0.75. Ten have germanium or its tin alloy as one side, six of them from one laboratory, and all ten steps came out too large in size. Only two join a III–V to a II–VI, and both came out about 0.2 eV too small. The other two, with silicon and copper chloride, came out 0.6 eV too small, and silicon-rich layers were left out of these rules after that was seen. Ten were measured on (001), where the offset depends on the interface's make-up, and all were calculated on (110). Barriers for electrons missed by 0.34 on average, their changes were no better than predicting none, and the gaps weren't scored.", "properties": {"barrier for holes": {"bar": "missed, with values 0.38 eV off on average against a bar of 0.34, though its error in a change is 0.17 where predicting no change has 0.49", "least_change_taken_as_resolved": "0.65 eV"}}, "failed": {"barrier for electrons": "an error in a change of 0.34 eV, against a bar of 0.17 and 0.33 for predicting no change"}}, "limits": "The atoms are at rest and the interfaces abrupt. Each layer is taken as coherent and uniform, whether or not it could be grown so. This method's gaps are mostly too small, by up to about 0.3 eV in cubic III–V compounds, 0.5 in cubic II–VI ones and 0.9 in ZnO, so it can close a narrow gap that is really open. Real interfaces between families mix and dope each other, which is left out.", "definition": "A barrier is the step in energy that a carrier meets in passing from the first layer into the second, as the mean of the superlattice's two interfaces. For electrons it is the second layer's conduction edge less the first's, and for holes the first layer's valence edge less the second's.", "barriers_eV": {"HSE06": {"electrons": 0.057, "holes": 0.971}, "HSE06 with spin–orbit coupling": {"electrons": 0.057, "holes": 0.956}}, "alignment_as_calculated": "of type I, with both carriers in the first layer, though its smaller barrier is near enough to zero for the method's error to change the type", "first_layer": {"material": "GaAs", "cell": "four atoms", "unstrained_a_by_Vegards_law_A": 5.651, "mean_strain_in_plane_percent": -0.02, "strain_along_growth_axis_percent": 0.01, "mean_tensile_stress_in_plane_GPa": -0.1, "mean_bond_lengths_A": {"Ga–As": 2.447}, "band_gap_eV": {"HSE06": 1.414, "HSE06 with spin–orbit coupling": 1.306}, "HSE06_valleys_above_conduction_edge_eV": {"Γ": [0.0], "L": [0.35, 0.35, 0.35, 0.35], "Δ": [0.62, 0.62, 0.62], "X": [0.65, 0.65, 0.65]}, "r2SCAN_splitting_of_top_two_valence_bands_eV": 0.001, "structure_before_relaxing": {"cell_A": [[3.995, 0.0, 0.0], [0.0, 5.65, 0.0], [0.0, 0.0, 3.996]], "symbols": ["Ga", "As", "Ga", "As"], "positions_A": [[0.0, 0.0, 0.999], [0.0, 1.412, 2.997], [1.998, 2.825, 2.997], [1.998, 4.238, 0.999]]}, "structure_after_relaxing": {"cell_A": [[3.995, 0.0, 0.0], [0.0, 5.65, 0.0], [0.0, 0.0, 3.996]], "symbols": ["Ga", "As", "Ga", "As"], "positions_A": [[0.0, 0.0, 0.999], [0.0, 1.412, 2.997], [1.998, 2.825, 2.997], [1.998, 4.238, 0.999]]}}, "second_layer": {"material": "ZnSe", "cell": "four atoms", "unstrained_a_by_Vegards_law_A": 5.647, "mean_strain_in_plane_percent": 0.05, "strain_along_growth_axis_percent": -0.03, "mean_tensile_stress_in_plane_GPa": 0.1, "mean_bond_lengths_A": {"Zn–Se": 2.446}, "band_gap_eV": {"HSE06": 2.442, "HSE06 with spin–orbit coupling": 2.319}, "HSE06_valleys_above_conduction_edge_eV": {"Γ": [0.0], "L": [1.22, 1.22, 1.22, 1.22], "X": [1.38, 1.38, 1.39], "Δ": [1.51, 1.51, 1.51]}, "r2SCAN_splitting_of_top_two_valence_bands_eV": 0.002, "structure_before_relaxing": {"cell_A": [[3.995, 0.0, 0.0], [0.0, 5.65, 0.0], [0.0, 0.0, 3.992]], "symbols": ["Zn", "Se", "Zn", "Se"], "positions_A": [[0.0, 0.0, 0.998], [0.0, 1.412, 2.994], [1.998, 2.825, 2.994], [1.998, 4.238, 0.998]]}, "structure_after_relaxing": {"cell_A": [[3.995, 0.0, 0.0], [0.0, 5.65, 0.0], [0.0, 0.0, 3.992]], "symbols": ["Zn", "Se", "Zn", "Se"], "positions_A": [[0.0, 0.0, 0.998], [0.0, 1.412, 2.994], [1.998, 2.825, 2.994], [1.998, 4.238, 0.998]]}}, "superlattice_before_relaxing": {"cell_A": [[3.995, 0.0, 0.0], [0.0, 5.65, 0.0], [0.0, 0.0, 31.952]], "symbols": ["Ga", "As", "Ga", "As", "Ga", "As", "Ga", "As", "Ga", "As", "Ga", "As", "Ga", "As", "Ga", "As", "Zn", "Se", "Zn", "Se", "Zn", "Se", "Zn", "Se", "Zn", "Se", "Zn", "Se", "Zn", "Se", "Zn", "Se"], "positions_A": [[3.995, 0.0, 0.999], [3.995, 1.412, 2.997], [1.998, 2.825, 2.997], [1.998, 4.238, 0.999], [3.995, 0.0, 4.995], [3.995, 1.412, 6.993], [1.998, 2.825, 6.993], [1.998, 4.238, 4.995], [3.995, 0.0, 8.992], [3.995, 1.412, 10.99], [1.998, 2.825, 10.99], [1.998, 4.238, 8.992], [3.995, 0.0, 12.988], [3.995, 1.412, 14.986], [1.998, 2.825, 14.986], [1.998, 4.238, 12.988], [3.995, 0.0, 16.983], [3.995, 1.412, 18.979], [1.998, 2.825, 18.979], [1.998, 4.238, 16.983], [3.995, 0.0, 20.975], [3.995, 1.412, 22.971], [1.998, 2.825, 22.971], [1.998, 4.238, 20.975], [3.995, 0.0, 24.967], [3.995, 1.412, 26.962], [1.998, 2.825, 26.962], [1.998, 4.238, 24.967], [3.995, 0.0, 28.958], [3.995, 1.412, 30.954], [1.998, 2.825, 30.954], [1.998, 4.238, 28.958]]}, "superlattice_after_relaxing": {"cell_A": [[3.995, 0.0, 0.0], [0.0, 5.65, 0.0], [0.0, 0.0, 31.952]], "symbols": ["Ga", "As", "Ga", "As", "Ga", "As", "Ga", "As", "Ga", "As", "Ga", "As", "Ga", "As", "Ga", "As", "Zn", "Se", "Zn", "Se", "Zn", "Se", "Zn", "Se", "Zn", "Se", "Zn", "Se", "Zn", "Se", "Zn", "Se"], "positions_A": [[3.995, -0.009, 1.068], [3.995, 1.486, 2.999], [1.998, 2.899, 3.003], [1.998, 4.263, 0.984], [3.995, 0.062, 4.995], [3.995, 1.474, 6.992], [1.998, 2.885, 7.002], [1.998, 4.299, 5.006], [3.995, 0.06, 8.99], [3.995, 1.475, 10.983], [1.998, 2.887, 10.995], [1.998, 4.299, 8.998], [3.995, 0.075, 12.986], [3.995, 1.439, 15.003], [1.998, 2.817, 14.917], [1.998, 4.312, 12.989], [3.995, -0.001, 16.934], [3.995, 1.346, 18.984], [1.998, 2.754, 18.975], [1.998, 4.194, 16.984], [3.995, -0.058, 20.977], [3.995, 1.359, 22.972], [1.998, 2.772, 22.964], [1.998, 4.179, 20.963], [3.995, -0.054, 24.968], [3.995, 1.353, 26.969], [1.998, 2.766, 26.955], [1.998, 4.183, 24.96], [3.995, -0.072, 28.959], [3.995, 1.367, 30.952], [1.998, 2.823, 31.003], [1.998, 4.168, 28.95]]}, "run_times": ["r²SCAN+rVV10 relaxation of a strained layer in VASP, 2 runs (4 atoms): 59 to 89 s each on 16 vCPUs (AMD EPYC).", "r²SCAN and HSE06 levels of a strained layer in VASP, 2 runs (4 atoms): 162 to 190 s each on 16 vCPUs (AMD EPYC).", "r²SCAN levels of a strained layer, without and with spin–orbit coupling, in VASP, 2 runs (4 atoms): 37 to 41 s each on 16 vCPUs (Intel Xeon).", "r²SCAN relaxation of the superlattice in VASP (32 atoms): 806 s on 16 vCPUs (AMD EPYC)."]}